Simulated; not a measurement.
{"formula": "SrCuNiF6", "space_group": "C2", "property": "Bader charges", "method": {"name": "r²SCAN+U (U = 3 eV on Cu and 2.4 eV on Ni), with Bader's analysis of the density", "program": "our DFT code", "known_error": "In our tests on over 100 crystals, our DFT code's and VASP's mean charges of an element differed by 0.01 e in the median, and by about 0.3 e at most, in perchlorates, where our DFT code's match a calculation with all the electrons."}, "notes": ["A Bader charge is not an oxidation state: in a salt it's usually smaller, and in an alloy it also counts how the atoms share the space.", "Our own script averages the atoms' charges, and gives any maximum of the density on a bond between two like atoms of a non-metal or metalloid to those atoms.", "The remaining notes are on the crystal's structure and ground state.", "In our tests on five chlorides and bromides, the gap in r²SCAN with a U was up to 1.5 eV too narrow. We have tested no fluoride, whose gap may be several eV too narrow.", "r²SCAN+U can choose the wrong magnetic order, or give one to a crystal that really has none.", "Where Cu is beyond divalent, the gap and the moments can be false: r²SCAN with a U gave both to LaCuO₃, whose films are paramagnetic metals (Wang et al., arXiv:2504.07369, 2025)."], "caution": "The crystal's structure or ground state is in some doubt; see the notes after the results.", "structure": {"cell": {"a": 5.392, "b": 8.896, "c": 5.248, "beta": 91.97}, "sites": [["Sr", "2a", 0, 0, 0], ["Cu", "2b", 0, 0.3277, 0.5], ["Ni", "2b", 0, 0.6639, 0.5], ["F", "4c", 0.1345, 0.4893, 0.7104], ["F", "4c", 0.1678, 0.8085, 0.7325], ["F", "4c", 0.1814, 0.1756, 0.6954]], "relaxed_in": "r²SCAN+U (U = 3 eV on Cu and 2.4 eV on Ni)", "starting_structure": "a calculated one from the Alexandria database"}, "values": {"mean_charges_e": {"Sr": 1.76, "Cu": 1.44, "Ni": 1.49, "F": -0.78}, "mean_basin_volumes_Å3": {"Sr": 17.7, "Cu": 8.8, "Ni": 8.8, "F": 15.0}}, "ground_state": {"method": "r²SCAN+U", "program": "our DFT code", "energy_above_hull_meV_per_atom": 34, "magnetic_order": "ferromagnetic", "kind_of_order_is_decided_in_this_method": false}, "notes_on_the_results": {"notes": ["The remaining notes are on the crystal's structure and ground state.", "The magnetic order is undecided, since the lowest states are too close to rank with confidence.", "The gap depends on the order: in r²SCAN+U and on the same k-points, another state, with opposed spins and no net moment, has a gap that is 0.08 eV wider."]}, "run_times": {"this_property": ["Our DFT code, r²SCAN+U single point with Bader charges (9 atoms, 300 k-points, spin-polarised): 31 s on 16 vCPUs (AMD EPYC)."]}}